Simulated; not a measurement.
{"formula": "TiSbS4", "space_group": "P2/m", "property": "plasma frequency and Fermi velocity", "method": {"name": "r²SCAN+rVV10", "program": "The DFT code and BoltzTraP2 26.3.1", "known_error": "In our tests on 28 metals, its plasma frequencies missed the measured ones by 13% in the median and were mostly too high, most of all in the magnets Fe and FeSn, at 1.7 and 2.6 times the measured."}, "notes": ["BoltzTraP2 interpolated the bands from 1134 irreducible k-points. The sums over the Fermi surface are at 300 K, without spin–orbit coupling. The plasma frequency is Drude's, unscreened. All electrons are taken to have one mean free path λ, which isn't calculated. Correlations that make electrons heavier are left out."], "structure": {"cell": {"a": 6.297, "b": 3.556, "c": 5.819, "beta": 90.86}, "sites": [["Ti", "1a", 0, 0, 0], ["Sb", "1e", 0.5, 0.5, 0], ["S", "2m", 0.3152, 0, 0.2483], ["S", "2n", 0.1542, 0.5, 0.762]], "relaxed_in": "r²SCAN+rVV10", "starting_structure": "a calculated one from the Alexandria database"}, "values": {"plasma_frequency_eV": 2.78, "rms_fermi_velocity_1e5_m_per_s": 3.92, "resistivity_times_mean_free_path_1e-16_ohm_m2": 29.6, "lowest_plasma_frequency_eV": 0.65, "highest_plasma_frequency_eV": 4.06, "resistivity_times_mean_free_path_along_best_axis_1e-16_ohm_m2": 16.0, "resistivity_times_mean_free_path_along_worst_axis_1e-16_ohm_m2": 285}, "ground_state": {"method": "r²SCAN+rVV10", "program": "dft", "energy_above_hull_meV_per_atom": 54, "magnetic_order": "none"}, "notes_on_the_results": {"notes": ["The plasma frequency is 4.06 eV along a, 2.50 along b and 0.65 along c, with a root mean square of 2.78. On their own k-mesh, these sums have 0.42 states per eV and atom at the Fermi level.", "The resistivity times λ is 16.0 × 10⁻¹⁶ Ω m² normal to the bc plane, 28.3 along b and 285 along c, with a harmonic mean of 29.6."]}, "run_times": {"this_property": ["r²SCAN+rVV10 single point with band energies, 5 runs (6 atoms, 336 k-points): from 6 s (bands at 168 k-points) to 13 s (bands at 1,134 k-points) on 16 vCPUs (AMD EPYC), summing to 47 s.", "BoltzTraP2, band interpolation and Boltzmann transport, 3 runs (6 atoms, 1 band): from 3 s (168 irreducible k-points) to 8 s (1,134 irreducible k-points) on 4 vCPUs (AMD EPYC), summing to 14 s.", "Together these used 13 vCPU-minutes."]}}